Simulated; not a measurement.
{"material": "Si₀.₁₅₆₂₅Ge₀.₈₄₃₇₅/Si₀.₆₂₅Ge₀.₃₁₂₅Sn₀.₀₆₂₅ on Si₀.₂₅Ge₀.₇₅(110)", "family": "junctions of silicon, germanium and tin", "design": {"substrate": "Si0.25Ge0.75", "face": "110", "first": "Si0.15625Ge0.84375", "second": "Si0.625Ge0.3125Sn0.0625"}, "junction": "Si₀.₁₅₆₂₅Ge₀.₈₄₃₇₅/Si₀.₆₂₅Ge₀.₃₁₂₅Sn₀.₀₆₂₅ on Si₀.₂₅Ge₀.₇₅(110)", "substrate": "Si0.25Ge0.75", "face": "110", "method": "VASP. Each layer is strained to the substrate's lattice and relaxed in r²SCAN+rVV10. Its band edges are HSE06's, plus the shift that spin–orbit coupling gives the valence edge in r²SCAN. A superlattice of the two, relaxed in r²SCAN, lines them up. An alloy's conduction edge is the centre of its lowest unfolded valley. Its valence edge comes from the centre of its cell's three top levels, split again by the standard three-band formula, with its parents' calculated splitting under this strain and the cell's own strength of spin–orbit coupling.", "check_against_measurements": {"summary": "Against 19 measured junctions on (001), the barrier for holes missed by 0.10 eV on average, which passed narrowly. Most were measured by only one laboratory each, 17 have pure silicon as one side, and only three differ in tin, by up to 10%. The four barriers for electrons all join silicon to alloys with at most 35% germanium, so those in germanium-rich or tin alloys are unchecked, as are junctions of germanium with its tin alloys, the (110) face and the gaps.", "properties": {"barrier for holes": {"bar": "met", "least_change_taken_as_resolved": "0.2 eV"}, "barrier for electrons": {"bar": "missed, with only four measured junctions against the six needed, though those were 0.05 eV off on average", "least_change_taken_as_resolved": "0.2 eV"}}}, "limits": "The atoms are at rest and the interfaces abrupt. Each layer is taken as coherent and uniform, whether or not it could be grown so. This method's gaps are mostly too small, by up to about 0.3 eV in cubic III–V compounds, 0.5 in cubic II–VI ones and 0.9 in ZnO, so it can close a narrow gap that is really open. Against the centre of the top levels in cells of 256 atoms, in r²SCAN without spin–orbit coupling, an alloy's valence edge was mostly within 0.04 eV, but up to 0.12 too low in alloys of very unlike anions, whose highest, partly localised level lay up to 0.18 above it. The small cell also mixes the valleys, so the conduction edge can lie 0.3 eV above the cell's lowest level, and is then uncertain by about 0.1.", "definition": "A barrier is the step in energy that a carrier meets in passing from the first layer into the second, as the mean of the superlattice's two interfaces. For electrons it is the second layer's conduction edge less the first's, and for holes the first layer's valence edge less the second's.", "barriers_eV": {"HSE06": {"electrons": -0.258, "holes": 0.257}, "HSE06 with spin–orbit coupling": {"electrons": -0.258, "holes": 0.292}}, "alignment_as_calculated": "of type II, with electrons in the second layer and holes in the first, whose edges lie 0.63 eV apart", "first_layer": {"material": "Si0.15625Ge0.84375", "cell": "one special quasirandom structure of 32 atoms", "unstrained_a_by_Vegards_law_A": 5.616, "mean_strain_in_plane_percent": -0.36, "strain_along_growth_axis_percent": 0.06, "mean_tensile_stress_in_plane_GPa": -0.5, "mean_bond_lengths_A": {"Ge–Ge": 2.439, "Si–Ge": 2.4, "Si–Si": 2.365}, "band_gap_eV": {"HSE06": 0.967, "HSE06 with spin–orbit coupling": 0.885}, "HSE06_valleys_above_conduction_edge_eV": {"L": [0.05, 0.06, 0.0, 0.01], "Δ": [0.05, 0.05, 0.02], "X": [0.17, 0.18, 0.14], "Γ": [0.46]}, "splitting_of_top_two_valence_bands_from_its_parents_under_this_strain_eV": 0.031, "small_cells_own_highest_level_above_the_valence_edge_eV": -0.005, "structure_before_relaxing": {"cell_A": [[7.914, 0.0, 0.0], [0.0, 11.192, 0.0], [0.0, 0.0, 7.959]], "symbols": ["Si", "Ge", "Ge", "Ge", "Ge", "Ge", "Si", "Si", "Si", "Ge", "Ge", "Ge", "Ge", "Ge", "Ge", "Ge", "Ge", "Ge", "Ge", "Ge", "Ge", "Ge", "Ge", "Ge", "Si", "Ge", "Ge", "Ge", "Ge", "Ge", "Ge", "Ge"], "positions_A": [[0.0, 0.0, 0.995], [0.0, 1.399, 2.985], [1.978, 2.798, 2.985], [1.978, 4.197, 0.995], [0.0, 0.0, 4.975], [0.0, 1.399, 6.964], [1.978, 2.798, 6.964], [1.978, 4.197, 4.975], [0.0, 5.596, 0.995], [0.0, 6.995, 2.985], [1.978, 8.394, 2.985], [1.978, 9.793, 0.995], [0.0, 5.596, 4.975], [0.0, 6.995, 6.964], [1.978, 8.394, 6.964], [1.978, 9.793, 4.975], [3.957, 0.0, 0.995], [3.957, 1.399, 2.985], [5.935, 2.798, 2.985], [5.935, 4.197, 0.995], [3.957, 0.0, 4.975], [3.957, 1.399, 6.964], [5.935, 2.798, 6.964], [5.935, 4.197, 4.975], [3.957, 5.596, 0.995], [3.957, 6.995, 2.985], [5.935, 8.394, 2.985], [5.935, 9.793, 0.995], [3.957, 5.596, 4.975], [3.957, 6.995, 6.964], [5.935, 8.394, 6.964], [5.935, 9.793, 4.975]]}, "structure_after_relaxing": {"cell_A": [[7.914, 0.0, 0.0], [0.0, 11.192, 0.0], [0.0, 0.0, 7.947]], "symbols": ["Si", "Ge", "Ge", "Ge", "Ge", "Ge", "Si", "Si", "Si", "Ge", "Ge", "Ge", "Ge", "Ge", "Ge", "Ge", "Ge", "Ge", "Ge", "Ge", "Ge", "Ge", "Ge", "Ge", "Si", "Ge", "Ge", "Ge", "Ge", "Ge", "Ge", "Ge"], "positions_A": [[0.008, 0.014, 0.988], [0.006, 1.387, 2.952], [1.974, 2.828, 2.994], [1.979, 4.218, 0.966], [0.004, 0.008, 4.97], [0.031, 1.41, 6.98], [1.974, 2.826, 6.94], [1.974, 4.168, 4.992], [0.005, 5.591, 0.99], [0.009, 6.959, 2.957], [1.974, 8.389, 2.968], [1.951, 9.814, 0.993], [0.031, 5.569, 4.972], [0.004, 6.965, 6.977], [1.974, 8.389, 6.966], [1.978, 9.779, 4.967], [3.948, 0.014, 0.989], [3.951, 1.41, 2.979], [5.94, 2.805, 2.968], [5.935, 4.241, 0.993], [3.953, 0.007, 4.971], [3.926, 1.433, 6.954], [5.94, 2.805, 6.965], [5.94, 4.189, 4.967], [3.952, 5.592, 0.99], [3.948, 6.965, 2.953], [5.94, 8.383, 2.972], [5.963, 9.82, 0.989], [3.926, 5.569, 4.972], [3.953, 6.972, 6.982], [5.94, 8.384, 6.962], [5.936, 9.784, 4.97]]}}, "second_layer": {"material": "Si0.625Ge0.3125Sn0.0625", "cell": "one special quasirandom structure of 32 atoms", "unstrained_a_by_Vegards_law_A": 5.569, "mean_strain_in_plane_percent": 0.48, "strain_along_growth_axis_percent": -0.42, "mean_tensile_stress_in_plane_GPa": 1.2, "mean_bond_lengths_A": {"Ge–Ge": 2.452, "Ge–Sn": 2.581, "Si–Ge": 2.408, "Si–Si": 2.373, "Si–Sn": 2.542}, "band_gap_eV": {"HSE06": 0.966, "HSE06 with spin–orbit coupling": 0.919}, "HSE06_valleys_above_conduction_edge_eV": {"Δ": [0.02, 0.02, 0.0], "X": [0.11, 0.11, 0.08], "L": [0.44, 0.43, 0.54, 0.53], "Γ": [1.51]}, "splitting_of_top_two_valence_bands_from_its_parents_under_this_strain_eV": 0.043, "small_cells_own_highest_level_above_the_valence_edge_eV": 0.018, "structure_before_relaxing": {"cell_A": [[7.914, 0.0, 0.0], [0.0, 11.192, 0.0], [0.0, 0.0, 7.853]], "symbols": ["Ge", "Ge", "Si", "Si", "Si", "Si", "Sn", "Si", "Si", "Si", "Ge", "Sn", "Si", "Si", "Si", "Si", "Si", "Ge", "Si", "Si", "Si", "Ge", "Si", "Si", "Ge", "Ge", "Si", "Ge", "Si", "Si", "Ge", "Ge"], "positions_A": [[0.0, 0.0, 0.982], [0.0, 1.399, 2.945], [1.978, 2.798, 2.945], [1.978, 4.197, 0.982], [0.0, 0.0, 4.908], [0.0, 1.399, 6.871], [1.978, 2.798, 6.871], [1.978, 4.197, 4.908], [0.0, 5.596, 0.982], [0.0, 6.995, 2.945], [1.978, 8.394, 2.945], [1.978, 9.793, 0.982], [0.0, 5.596, 4.908], [0.0, 6.995, 6.871], [1.978, 8.394, 6.871], [1.978, 9.793, 4.908], [3.957, 0.0, 0.982], [3.957, 1.399, 2.945], [5.935, 2.798, 2.945], [5.935, 4.197, 0.982], [3.957, 0.0, 4.908], [3.957, 1.399, 6.871], [5.935, 2.798, 6.871], [5.935, 4.197, 4.908], [3.957, 5.596, 0.982], [3.957, 6.995, 2.945], [5.935, 8.394, 2.945], [5.935, 9.793, 0.982], [3.957, 5.596, 4.908], [3.957, 6.995, 6.871], [5.935, 8.394, 6.871], [5.935, 9.793, 4.908]]}, "structure_after_relaxing": {"cell_A": [[7.914, 0.0, 0.0], [0.0, 11.192, 0.0], [0.0, 0.0, 7.842]], "symbols": ["Ge", "Ge", "Si", "Si", "Si", "Si", "Sn", "Si", "Si", "Si", "Ge", "Sn", "Si", "Si", "Si", "Si", "Si", "Ge", "Si", "Si", "Si", "Ge", "Si", "Si", "Ge", "Ge", "Si", "Ge", "Si", "Si", "Ge", "Ge"], "positions_A": [[-0.108, 0.084, 0.975], [-0.007, 1.47, 2.995], [1.98, 2.86, 2.951], [1.947, 4.282, 1.09], [0.002, -0.018, 4.913], [-0.131, 1.362, 6.813], [1.955, 2.812, 6.857], [1.976, 4.309, 4.796], [-0.014, 5.613, 0.998], [-0.054, 6.965, 2.959], [1.945, 8.314, 3.055], [1.994, 9.788, 0.944], [-0.033, 5.588, 4.882], [0.012, 6.938, 6.84], [1.976, 8.279, 6.739], [1.967, 9.799, 4.933], [4.065, 0.06, 1.004], [3.969, 1.453, 2.965], [5.938, 2.865, 2.967], [5.969, 4.184, 0.971], [3.952, -0.042, 4.886], [4.092, 1.347, 6.843], [5.965, 2.831, 6.831], [5.939, 4.211, 4.908], [3.971, 5.588, 0.969], [4.012, 6.984, 2.988], [5.966, 8.365, 2.951], [5.915, 9.761, 1.022], [3.988, 5.564, 4.909], [3.942, 6.952, 6.812], [5.933, 8.338, 6.851], [5.945, 9.784, 4.862]]}}, "superlattice_before_relaxing": {"cell_A": [[7.914, 0.0, 0.0], [0.0, 11.192, 0.0], [0.0, 0.0, 31.578]], "symbols": ["Si", "Ge", "Ge", "Ge", "Ge", "Ge", "Si", "Si", "Si", "Ge", "Ge", "Ge", "Ge", "Ge", "Ge", "Ge", "Ge", "Ge", "Ge", "Ge", "Ge", "Ge", "Ge", "Ge", "Si", "Ge", "Ge", "Ge", "Ge", "Ge", "Ge", "Ge", "Si", "Ge", "Ge", "Ge", "Ge", "Ge", "Si", "Si", "Si", "Ge", "Ge", "Ge", "Ge", "Ge", "Ge", "Ge", "Ge", "Ge", "Ge", "Ge", "Ge", "Ge", "Ge", "Ge", "Si", "Ge", "Ge", "Ge", "Ge", "Ge", "Ge", "Ge", "Ge", "Ge", "Si", "Si", "Si", "Si", "Sn", "Si", "Si", "Si", "Ge", "Sn", "Si", "Si", "Si", "Si", "Si", "Ge", "Si", "Si", "Si", "Ge", "Si", "Si", "Ge", "Ge", "Si", "Ge", "Si", "Si", "Ge", "Ge", "Ge", "Ge", "Si", "Si", "Si", "Si", "Sn", "Si", "Si", "Si", "Ge", "Sn", "Si", "Si", "Si", "Si", "Si", "Ge", "Si", "Si", "Si", "Ge", "Si", "Si", "Ge", "Ge", "Si", "Ge", "Si", "Si", "Ge", "Ge"], "positions_A": [[0.008, 0.014, 0.988], [0.006, 1.387, 2.952], [1.974, 2.828, 2.994], [1.979, 4.218, 0.966], [0.004, 0.008, 4.97], [0.031, 1.41, 6.98], [1.974, 2.826, 6.94], [1.974, 4.168, 4.992], [0.005, 5.591, 0.99], [0.009, 6.959, 2.957], [1.974, 8.389, 2.968], [1.951, 9.814, 0.993], [0.031, 5.569, 4.972], [0.004, 6.965, 6.977], [1.974, 8.389, 6.966], [1.978, 9.779, 4.967], [3.948, 0.014, 0.989], [3.951, 1.41, 2.979], [5.94, 2.805, 2.968], [5.935, 4.241, 0.993], [3.953, 0.007, 4.971], [3.926, 1.433, 6.954], [5.94, 2.805, 6.965], [5.94, 4.189, 4.967], [3.952, 5.592, 0.99], [3.948, 6.965, 2.953], [5.94, 8.383, 2.972], [5.963, 9.82, 0.989], [3.926, 5.569, 4.972], [3.953, 6.972, 6.982], [5.94, 8.384, 6.962], [5.936, 9.784, 4.97], [0.008, 0.014, 8.935], [0.006, 1.387, 10.899], [1.974, 2.828, 10.941], [1.979, 4.218, 8.912], [0.004, 0.008, 12.917], [0.031, 1.41, 14.926], [1.974, 2.826, 14.886], [1.974, 4.168, 12.939], [0.005, 5.591, 8.936], [0.009, 6.959, 10.904], [1.974, 8.389, 10.915], [1.951, 9.814, 8.94], [0.031, 5.569, 12.918], [0.004, 6.965, 14.924], [1.974, 8.389, 14.912], [1.978, 9.779, 12.914], [3.948, 0.014, 8.935], [3.951, 1.41, 10.926], [5.94, 2.805, 10.914], [5.935, 4.241, 8.939], [3.953, 0.007, 12.918], [3.926, 1.433, 14.9], [5.94, 2.805, 14.912], [5.94, 4.189, 12.914], [3.952, 5.592, 8.936], [3.948, 6.965, 10.9], [5.94, 8.383, 10.918], [5.963, 9.82, 8.936], [3.926, 5.569, 12.918], [3.953, 6.972, 14.928], [5.94, 8.384, 14.908], [5.936, 9.784, 12.917], [7.806, 0.084, 16.868], [7.907, 1.47, 18.888], [1.98, 2.86, 18.845], [1.947, 4.282, 16.983], [0.002, 11.174, 20.806], [7.783, 1.362, 22.707], [1.955, 2.812, 22.75], [1.976, 4.309, 20.689], [7.9, 5.613, 16.891], [7.86, 6.965, 18.853], [1.945, 8.314, 18.949], [1.994, 9.788, 16.837], [7.881, 5.588, 20.776], [0.012, 6.938, 22.733], [1.976, 8.279, 22.632], [1.967, 9.799, 20.826], [4.065, 0.06, 16.897], [3.969, 1.453, 18.859], [5.938, 2.865, 18.86], [5.969, 4.184, 16.864], [3.952, 11.15, 20.779], [4.092, 1.347, 22.736], [5.965, 2.831, 22.725], [5.939, 4.211, 20.801], [3.971, 5.588, 16.862], [4.012, 6.984, 18.882], [5.966, 8.365, 18.845], [5.915, 9.761, 16.915], [3.988, 5.564, 20.802], [3.942, 6.952, 22.705], [5.933, 8.338, 22.745], [5.945, 9.784, 20.755], [7.806, 0.084, 24.71], [7.907, 1.47, 26.73], [1.98, 2.86, 26.687], [1.947, 4.282, 24.825], [0.002, 11.174, 28.648], [7.783, 1.362, 30.549], [1.955, 2.812, 30.593], [1.976, 4.309, 28.531], [7.9, 5.613, 24.733], [7.86, 6.965, 26.695], [1.945, 8.314, 26.791], [1.994, 9.788, 24.68], [7.881, 5.588, 28.618], [0.012, 6.938, 30.576], [1.976, 8.279, 30.475], [1.967, 9.799, 28.668], [4.065, 0.06, 24.74], [3.969, 1.453, 26.701], [5.938, 2.865, 26.702], [5.969, 4.184, 24.706], [3.952, 11.15, 28.621], [4.092, 1.347, 30.578], [5.965, 2.831, 30.567], [5.939, 4.211, 28.643], [3.971, 5.588, 24.705], [4.012, 6.984, 26.724], [5.966, 8.365, 26.687], [5.915, 9.761, 24.757], [3.988, 5.564, 28.645], [3.942, 6.952, 30.547], [5.933, 8.338, 30.587], [5.945, 9.784, 28.597]]}, "superlattice_after_relaxing": {"cell_A": [[7.914, 0.0, 0.0], [0.0, 11.192, 0.0], [0.0, 0.0, 31.578]], "symbols": ["Si", "Ge", "Ge", "Ge", "Ge", "Ge", "Si", "Si", "Si", "Ge", "Ge", "Ge", "Ge", "Ge", "Ge", "Ge", "Ge", "Ge", "Ge", "Ge", "Ge", "Ge", "Ge", "Ge", "Si", "Ge", "Ge", "Ge", "Ge", "Ge", "Ge", "Ge", "Si", "Ge", "Ge", "Ge", "Ge", "Ge", "Si", "Si", "Si", "Ge", "Ge", "Ge", "Ge", "Ge", "Ge", "Ge", "Ge", "Ge", "Ge", "Ge", "Ge", "Ge", "Ge", "Ge", "Si", "Ge", "Ge", "Ge", "Ge", "Ge", "Ge", "Ge", "Ge", "Ge", "Si", "Si", "Si", "Si", "Sn", "Si", "Si", "Si", "Ge", "Sn", "Si", "Si", "Si", "Si", "Si", "Ge", "Si", "Si", "Si", "Ge", "Si", "Si", "Ge", "Ge", "Si", "Ge", "Si", "Si", "Ge", "Ge", "Ge", "Ge", "Si", "Si", "Si", "Si", "Sn", "Si", "Si", "Si", "Ge", "Sn", "Si", "Si", "Si", "Si", "Si", "Ge", "Si", "Si", "Si", "Ge", "Si", "Si", "Ge", "Ge", "Si", "Ge", "Si", "Si", "Ge", "Ge"], "positions_A": [[-0.02, -0.02, 0.953], [0.003, 1.384, 2.908], [1.971, 2.833, 3.022], [1.978, 4.322, 1.087], [0.006, 0.022, 4.946], [0.032, 1.416, 6.964], [1.973, 2.831, 6.964], [1.974, 4.154, 5.019], [-0.011, 5.643, 0.94], [-0.006, 6.961, 2.944], [1.971, 8.386, 2.934], [1.944, 9.778, 0.93], [0.033, 5.557, 4.952], [0.0, 6.959, 6.961], [1.972, 8.386, 6.93], [1.976, 9.782, 4.932], [3.971, -0.038, 0.969], [3.95, 1.406, 2.939], [5.939, 2.813, 2.91], [5.94, 4.225, 0.9], [3.948, 0.023, 4.955], [3.923, 1.438, 6.951], [5.939, 2.809, 6.947], [5.937, 4.181, 4.933], [3.971, 5.638, 0.95], [3.961, 6.97, 2.941], [5.94, 8.38, 3.012], [5.966, 9.752, 1.005], [3.921, 5.559, 4.95], [3.953, 6.968, 6.958], [5.938, 8.386, 6.959], [5.935, 9.806, 4.98], [0.008, 0.014, 8.913], [0.009, 1.377, 10.883], [1.97, 2.827, 10.951], [1.977, 4.223, 8.928], [0.003, 0.013, 12.913], [0.014, 1.472, 14.884], [1.979, 2.855, 14.908], [1.978, 4.171, 12.943], [0.003, 5.595, 8.934], [0.01, 6.965, 10.904], [1.972, 8.403, 10.876], [1.948, 9.814, 8.899], [0.023, 5.562, 12.916], [-0.02, 6.924, 14.947], [1.975, 8.302, 14.816], [1.976, 9.774, 12.885], [3.947, 0.012, 8.932], [3.945, 1.401, 10.935], [5.94, 2.789, 10.907], [5.934, 4.24, 8.932], [3.953, 0.015, 12.949], [3.946, 1.456, 14.943], [5.938, 2.87, 14.939], [5.935, 4.19, 12.896], [3.952, 5.596, 8.92], [3.946, 6.978, 10.874], [5.94, 8.39, 10.919], [5.964, 9.821, 8.933], [3.932, 5.563, 12.874], [3.973, 6.936, 14.887], [5.934, 8.388, 14.918], [5.936, 9.786, 12.925], [7.834, 0.116, 16.901], [7.908, 1.473, 18.93], [1.98, 2.85, 18.818], [1.946, 4.179, 16.869], [0.001, 11.162, 20.83], [7.783, 1.357, 22.723], [1.955, 2.812, 22.721], [1.976, 4.321, 20.656], [7.916, 5.559, 16.942], [7.869, 6.961, 18.864], [1.946, 8.31, 18.979], [2.003, 9.816, 16.894], [7.88, 5.597, 20.793], [0.016, 6.939, 22.75], [1.977, 8.281, 22.666], [1.968, 9.795, 20.857], [4.043, 0.113, 16.917], [3.969, 1.457, 18.898], [5.938, 2.859, 18.914], [5.965, 4.199, 16.952], [3.956, 11.137, 20.795], [4.094, 1.345, 22.74], [5.968, 2.83, 22.744], [5.941, 4.218, 20.834], [3.951, 5.537, 16.903], [4.004, 6.98, 18.89], [5.964, 8.37, 18.812], [5.913, 9.827, 16.901], [3.99, 5.57, 20.82], [3.94, 6.952, 22.726], [5.935, 8.333, 22.75], [5.947, 9.766, 20.75], [7.809, 0.085, 24.732], [7.905, 1.479, 26.747], [1.982, 2.863, 26.681], [1.947, 4.276, 24.811], [0.006, 11.172, 28.654], [7.799, 1.304, 30.592], [1.947, 2.794, 30.578], [1.974, 4.31, 28.53], [7.904, 5.609, 24.738], [7.86, 6.958, 26.697], [1.947, 8.299, 26.83], [1.998, 9.786, 24.719], [7.889, 5.595, 28.622], [0.034, 6.976, 30.558], [1.974, 8.365, 30.568], [1.97, 9.806, 28.694], [4.067, 0.063, 24.743], [3.973, 1.461, 26.694], [5.938, 2.878, 26.708], [5.972, 4.185, 24.715], [3.952, 11.144, 28.594], [4.07, 1.33, 30.538], [5.968, 2.773, 30.541], [5.945, 4.208, 28.658], [3.971, 5.583, 24.72], [4.017, 6.971, 26.748], [5.967, 8.358, 26.689], [5.916, 9.761, 24.761], [3.982, 5.568, 28.686], [3.924, 6.984, 30.587], [5.941, 8.332, 30.581], [5.947, 9.783, 28.593]]}, "run_times": ["r²SCAN+rVV10 relaxation of a strained layer in VASP, 2 runs (32 atoms): 1,304 to 2,964 s each on 16 vCPUs (AMD EPYC, Intel Xeon).", "r²SCAN and HSE06 levels of a strained layer in VASP, 2 runs (32 atoms): 1,300 to 2,499 s each on 16 vCPUs (AMD EPYC, Intel Xeon).", "r²SCAN levels of a strained layer, without and with spin–orbit coupling, in VASP, 2 runs (32 atoms): 447 to 1,213 s each on 16 vCPUs (AMD EPYC).", "r²SCAN relaxation of the superlattice in VASP (128 atoms): 2,552 s on 60 vCPUs (AMD EPYC)."]}